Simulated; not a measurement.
{"formula": "NH4N2SO2F5", "space_group": "P2_1/m", "property": "effective masses", "method": {"name": "r²SCAN+rVV10 without spin–orbit coupling or phonons, as the bare bands' conductivity masses, averaged over each edge's carriers at 300 K", "program": "The DFT code and BoltzTraP2 26.3.1"}, "notes": ["A carrier's mass is the harmonic mean over directions.", "The distance to the next band is the least at one k-point, among the states within 0.1 eV of the edge.", "A density-of-states mass gives the effective density of states at 300 K, and can lie under the conductivity mass where a band isn't parabolic.", "Values are capped at 50 mₑ. A heavier mass is only rough, and the interpolation's noise can make it far too light.", "Coordinates of k are in the reciprocal axes of the conventional cell.", "The remaining notes are on the crystal's structure and ground state.", "In a crystal of molecules, the gap in r²SCAN+rVV10 was typically 35 to 45% narrower than by G₀W₀ in our tests."], "caution": "Some of these results are doubtful; see the notes after them.", "structure": {"cell": {"a": 5.141, "b": 5.399, "c": 10.792, "beta": 100.79}, "sites": [["N", "2e", 0.0055, 0.25, 0.4075], ["N", "2e", 0.5316, 0.25, 0.6458], ["N", "2e", 0.7891, 0.25, 0.3208], ["H", "2e", 0.3368, 0.25, 0.5998], ["H", "2e", 0.6552, 0.25, 0.5806], ["H", "4f", 0.4333, 0.5942, 0.3003], ["S", "2e", 0.8184, 0.25, 0.1656], ["O", "2e", 0.2364, 0.25, 0.3885], ["O", "2e", 0.9659, 0.25, 0.5198], ["F", "2e", 0.8198, 0.25, 0.0186], ["F", "4f", 0.0391, 0.0366, 0.1791], ["F", "4f", 0.4078, 0.5417, 0.8608]], "relaxed_in": "r²SCAN+rVV10", "starting_structure": "a measured one from the Crystallography Open Database"}, "values": {"electron_mass_mₑ": 3.7, "electron_masses_by_direction_mₑ": {"along a": 2.2, "along b": 3.2, "normal to the ab plane": 26}, "electron_density_of_states_mass_mₑ": 5.8, "effective_density_of_conduction_states_at_300_K_per_cm3": 3.5e+20, "conduction_bottom_at": "near k = (0, 0.39, 0)", "distance_to_the_next_conduction_band_eV": 0.0, "hole_mass_mₑ": 39, "hole_masses_by_direction_mₑ": {"along a": 18, "along b": 46, "normal to the ab plane": "over 50"}, "hole_density_of_states_mass_mₑ": 27, "effective_density_of_valence_states_at_300_K_per_cm3": 3.6e+21, "valence_top_at": "near k = (0.5, 0.3, 0)", "distance_to_the_next_valence_band_eV": 0.0}, "ground_state": {"method": "r²SCAN+rVV10", "program": "dft", "energy_above_hull_meV_per_atom": 381, "magnetic_order": "none"}, "notes_on_the_results": {"notes": ["Holes, whose edge lies at a point near k = (0.5, 0.3, 0): 18.4 mₑ along a, 46.1 along b and 5000 normal to the ab plane, with a harmonic mean of 39.4. Their density-of-states mass, with all bands and valleys, is 27.4 mₑ. At the edge's own wavevector, the next band lies 0.03 eV lower. Among the states within 0.1 eV of the edge, that vertical distance falls to zero.", "HSE06 puts the valence top at Γ, so the holes' masses may differ from these.", "The remaining notes are on the crystal's structure and ground state.", "Its volume ends 6% smaller than in the measured structure from which it began. The calculation leaves out thermal and zero-point expansion."], "on_the_method": {"known_error": "We have no test on crystals of molecules or on bands as narrow as its electrons' and holes', whose masses depend strongly on the functional, and whose real carriers often hop as small polarons."}}, "run_times": {"this_property": ["r²SCAN+rVV10 single point with band energies, 6 runs (30 atoms, 36 k-points): from 5 s (bands at 2 k-points) to 21 s (bands at 320 k-points) on 16 vCPUs (AMD EPYC), summing to 81 s.", "BoltzTraP2, band interpolation and Boltzmann transport (30 atoms, 7 bands, 363 irreducible k-points): 8 s on 4 vCPUs (AMD EPYC).", "Together these used 22 vCPU-minutes."]}}